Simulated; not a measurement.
{"formula": "Sr3RhTi2O9", "space_group": "P-3m1", "property": "magnetocrystalline anisotropy and orbital moments", "method": {"name": "r²SCAN with spin–orbit coupling, by second variation with a local stand-in for r²SCAN's exchange–correlation kernel in the spins' response", "program": "dft", "known_error": "On 20 ferromagnetic metals in our tests, given their measured structures and orders, it had the measured easy direction for 15 and the anisotropy constant within a factor of two for 10, but another order can reverse its sign."}, "notes": ["These values belong to the calculated collinear order, which may well not be the real one, and another order would have others.", "The finest k-mesh has 2,304 points, with 106 empty bands and a smearing of 0.1 eV.", "An element's sites are numbered as they come in the structure.", "The remaining notes are on the crystal's structure and ground state.", "Without a U, r²SCAN can turn an insulating oxide or halide with moments into a metal.", "r²SCAN can give a metal moments that are too large, or that the real one lacks, and can choose the wrong order."], "caution": "The crystal's structure or ground state is in some doubt; see the notes after the results.", "values": {"anisotropy_constant_MJ_per_m3": null}, "structure": {"cell": {"a": 5.525, "c": 6.774}, "sites": [["Sr", "1a", 0, 0, 0], ["Sr", "2d", "1/3", "2/3", 0.3341], ["Rh", "1b", 0, 0, 0.5], ["Ti", "2d", "1/3", "2/3", 0.8336], ["O", "3e", 0.5, 0, 0], ["O", "6i", 0.1678, 0.8322, 0.6684]], "relaxed_in": "r²SCAN", "starting_structure": "a calculated one from the Alexandria database"}, "ground_state": {"method": "r²SCAN", "program": "dft", "energy_above_hull_meV_per_atom": 0, "magnetic_order": "ferromagnetic"}, "notes_on_the_results": {"notes": ["None of the figures below is given as a value, since it is an oxide or a halide that comes out as a metal, which is often false and then spoils the anisotropy.", "Spin–orbit coupling is added to the collinear state by second variation. In r²SCAN the spin moments within atomic spheres are Rh 0.49, O2 0.07 μB. The net spin moment gives μ₀M = 0.07 T.", "The easy axis comes out as c. Spins at right angles to it, along a, cost 0.060 meV per magnetic atom more, so K = 0.054 MJ/m³, to within about 0.118 from the k-points and their smearing.", "Orbital moments within atomic spheres, in second variation, with the spins along c and then along a, and positive where parallel to the atom's spin: Rh 0.091 and 0.086; O2 0.006 and 0.006 μB.", "The remaining notes are on the crystal's structure and ground state.", "The Rh ions lie on a symmetry axis and, by a rough count from the net moment, may have their d level partly filled. Uniform strains that split it led to no clearly lower state, but no run started from a Jahn–Teller distortion that alternates from ion to ion. So r²SCAN could have missed a gap that needs such a distortion, or an order of the orbitals or charges.", "The ground state's Fermi level lies about 0.2 eV below a gap of about 1.8 eV, with 1 hole between them for every 15 atoms.", "The ground state leaves out spin–orbit coupling, which is strong on Rh, and can change or remove the moments, and with them the order and any gap."]}, "run_times": {"this_property": ["r²SCAN single point with force-theorem magnetic anisotropy, 2 runs (15 atoms, 288 k-points, spin-polarised): 25 s and 96 s (2,304-point k-mesh for the non-self-consistent bands) on 16 vCPUs (AMD EPYC).", "pymatgen, Ewald sums of magnetic dipoles: 1 s on 4 vCPUs (AMD EPYC).", "Together these used 32 vCPU-minutes."]}}